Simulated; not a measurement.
{"material": "amorphous Lu₀.₆Y₀.₄O₁.₅ on GaN", "family": "amorphous insulators on GaN and silicon carbide", "design": {"channel": "GaN", "host": "Lu", "guest": "Y", "share": 0.4, "nitrogen": 0}, "what": "one periodic stack of partly crystallised Lu₀.₆Y₀.₄O₁.₅ and GaN(0001), with two interfaces", "formula": "Ga120Lu24Y16H18N120O69", "method": "Quenched from the melt with the learned potential PET-MAD, and partly relaxed in r²SCAN with the channel's inner planes held. The barriers use this stack's line-up, HSE06 edges for the channel, and dielectric-dependent PBE0 edges for the vibrating glass. The channel is two mirrored halves, whose backs are capped with hydrogen and face each other across a gap.", "check_against_measurements": {"summary": "Barriers for holes were compared with 18 photoemission values from three groups, mostly of simple oxides on GaN. A change of insulator within one group's values was 0.63 eV off, against 1.03 eV for predicting no change, but among the metal oxides alone it was hardly better than predicting no change. Barriers for electrons failed the same check (1.6 eV off, no better than no change), and oxynitrides, the interface's own dipole and the other properties are unchecked.", "properties": {"barrier for holes": {"bar": "missed, with an error in a change of 0.63 eV, where 0.5 was allowed and predicting no change gives 1.03", "least_change_taken_as_resolved": "0.65 eV"}}, "failed": {"barrier for electrons": "an error in a change of 1.63 eV, against a bar of 0.50 and 1.60 for predicting no change"}}, "known_limit": "Against 12 measured cases on GaN and SiC, ten of this method's conduction edges were within about 0.8 eV, as often high as low. MgO's was about 3 eV too low, and that of an oxide of Al and Ti 1.5 eV too high. So a change in the barrier for electrons between insulators was no better than predicting none.", "caveats": ["By our own rule, a cell is partly crystallised if its cations' strongest Bragg peak is over half a perfect crystal's. Glassy ones have 0.15 to 0.4 of it, and some lie between.", "The hybrid's gaps of these glasses can miss those of real films by about 2 eV either way. Silica's is 9.9 eV against a measured 8.9 (Afanas'ev and Stesmans, 2000), and MgO's barriers on GaN are 2.3 eV for holes and 0.1 for electrons, against a measured 1.2 and 2.8 (Supardan and colleagues, 2019)."], "caution": "Some of these results are doubtful; see the notes after them.", "quench_ps": 13.8, "partly_crystallised": true, "strongest_bragg_peak_of_the_cations": 0.726, "barriers_ev": {"electrons": 1.305, "holes": 1.228}, "r2scan_gap_at_one_k_point_ev": 1.985, "largest_force_left_ev_angstrom": 0.075, "structure_from_learned_potential": {"lattice_angstrom": [[9.567, 5.524, 0.0], [-9.567, 5.524, 0.0], [0.0, 0.0, 45.266]], "sites_fractional": [["Ga", 0.9935, 0.4957, 0.6205], ["Ga", 0.1606, 0.8257, 0.6218], ["Ga", 0.9999, 0.9969, 0.6193], ["Ga", 0.1613, 0.3302, 0.617], ["Ga", 0.3306, 0.6607, 0.6199], ["Ga", 0.3294, 0.1596, 0.6188], ["Ga", 0.4956, 0.4934, 0.6193], ["Ga", 0.6596, 0.8284, 0.619], ["Ga", 0.4967, 0.9953, 0.6194], ["Ga", 0.6668, 0.3324, 0.622], ["Ga", 0.822, 0.6659, 0.6208], ["Ga", 0.8284, 0.166, 0.6198], ["N", 0.1624, 0.6614, 0.6066], ["N", 0.3265, 0.9921, 0.606], ["N", 0.1649, 0.1634, 0.6051], ["N", 0.3308, 0.4963, 0.6048], ["N", 0.4945, 0.8287, 0.6052], ["N", 0.4982, 0.3271, 0.6062], ["N", 0.6581, 0.6623, 0.6048], ["N", 0.8308, 0.9977, 0.6065], ["N", 0.6622, 0.1647, 0.6058], ["N", 0.8296, 0.5003, 0.6067], ["N", 0.9958, 0.828, 0.6063], ["N", 0.9941, 0.3313, 0.6052], ["Ga", 0.1661, 0.6662, 0.5631], ["Ga", 0.3321, 0.9984, 0.5626], ["Ga", 0.1667, 0.1659, 0.562], ["Ga", 0.3339, 0.5004, 0.5621], ["Ga", 0.4993, 0.8327, 0.5623], ["Ga", 0.5004, 0.3326, 0.5628], ["Ga", 0.6658, 0.6661, 0.5622], ["Ga", 0.8331, 0.9999, 0.5628], ["Ga", 0.6661, 0.1668, 0.5627], ["Ga", 0.8327, 0.5, 0.5632], ["Ga", 0.9998, 0.8323, 0.563], ["Ga", 0.9987, 0.3334, 0.5621], ["N", 0.0, 0.5, 0.5483], ["N", 0.1667, 0.8333, 0.5483], ["N", 0.0, 0.0, 0.5483], ["N", 0.1667, 0.3333, 0.5483], ["N", 0.3333, 0.6667, 0.5483], ["N", 0.3333, 0.1667, 0.5483], ["N", 0.5, 0.5, 0.5483], ["N", 0.6667, 0.8333, 0.5483], ["N", 0.5, 0.0, 0.5483], ["N", 0.6667, 0.3333, 0.5483], ["N", 0.8333, 0.6667, 0.5483], ["N", 0.8333, 0.1667, 0.5483], ["Ga", 0.0, 0.5, 0.5051], ["Ga", 0.1667, 0.8333, 0.5051], ["Ga", 0.0, 0.0, 0.5051], ["Ga", 0.1667, 0.3333, 0.5051], ["Ga", 0.3333, 0.6667, 0.5051], ["Ga", 0.3333, 0.1667, 0.5051], ["Ga", 0.5, 0.5, 0.5051], ["Ga", 0.6667, 0.8333, 0.5051], ["Ga", 0.5, 0.0, 0.5051], ["Ga", 0.6667, 0.3333, 0.5051], ["Ga", 0.8333, 0.6667, 0.5051], ["Ga", 0.8333, 0.1667, 0.5051], ["N", 0.1667, 0.6667, 0.491], ["N", 0.3333, 1.0, 0.491], ["N", 0.1667, 0.1667, 0.491], ["N", 0.3333, 0.5, 0.491], ["N", 0.5, 0.8333, 0.491], ["N", 0.5, 0.3333, 0.491], ["N", 0.6667, 0.6667, 0.491], ["N", 0.8333, 1.0, 0.491], ["N", 0.6667, 0.1667, 0.491], ["N", 0.8333, 0.5, 0.491], ["N", 0.0, 0.8333, 0.491], ["N", 1.0, 0.3333, 0.491], ["Ga", 0.1667, 0.6667, 0.4477], ["Ga", 0.3333, 1.0, 0.4477], ["Ga", 0.1667, 0.1667, 0.4477], ["Ga", 0.3333, 0.5, 0.4477], ["Ga", 0.5, 0.8333, 0.4477], ["Ga", 0.5, 0.3333, 0.4477], ["Ga", 0.6667, 0.6667, 0.4477], ["Ga", 0.8333, 1.0, 0.4477], ["Ga", 0.6667, 0.1667, 0.4477], ["Ga", 0.8333, 0.5, 0.4477], ["Ga", 0.0, 0.8333, 0.4477], ["Ga", 1.0, 0.3333, 0.4477], ["N", 0.0, 0.5, 0.4336], ["N", 0.1667, 0.8333, 0.4336], ["N", 0.0, 0.0, 0.4336], ["N", 0.1667, 0.3333, 0.4336], ["N", 0.3333, 0.6667, 0.4336], ["N", 0.3333, 0.1667, 0.4336], ["N", 0.5, 0.5, 0.4336], ["N", 0.6667, 0.8333, 0.4336], ["N", 0.5, 0.0, 0.4336], ["N", 0.6667, 0.3333, 0.4336], ["N", 0.8333, 0.6667, 0.4336], ["N", 0.8333, 0.1667, 0.4336], ["Ga", 0.0, 0.5, 0.3903], ["Ga", 0.1667, 0.8333, 0.3903], ["Ga", 0.0, 0.0, 0.3903], ["Ga", 0.1667, 0.3333, 0.3903], ["Ga", 0.3333, 0.6667, 0.3903], ["Ga", 0.3333, 0.1667, 0.3903], ["Ga", 0.5, 0.5, 0.3903], ["Ga", 0.6667, 0.8333, 0.3903], ["Ga", 0.5, 0.0, 0.3903], ["Ga", 0.6667, 0.3333, 0.3903], ["Ga", 0.8333, 0.6667, 0.3903], ["Ga", 0.8333, 0.1667, 0.3903], ["N", 0.1667, 0.6667, 0.3762], ["N", 0.3333, 1.0, 0.3762], ["N", 0.1667, 0.1667, 0.3762], ["N", 0.3333, 0.5, 0.3762], ["N", 0.5, 0.8333, 0.3762], ["N", 0.5, 0.3333, 0.3762], ["N", 0.6667, 0.6667, 0.3762], ["N", 0.8333, 1.0, 0.3762], ["N", 0.6667, 0.1667, 0.3762], ["N", 0.8333, 0.5, 0.3762], ["N", 0.0, 0.8333, 0.3762], ["N", 1.0, 0.3333, 0.3762], ["H", 0.3333, 1.0, 0.3537], ["H", 0.1667, 0.1667, 0.3537], ["H", 0.3333, 0.5, 0.3537], ["H", 0.5, 0.8333, 0.3537], ["H", 0.6667, 0.6667, 0.3537], ["H", 0.6667, 0.1667, 0.3537], ["H", 0.8333, 0.5, 0.3537], ["H", 0.0, 0.8333, 0.3537], ["H", 1.0, 0.3333, 0.3537], ["Ga", 0.0087, 0.5089, 0.9997], ["Ga", 0.1808, 0.8338, 0.0022], ["Ga", 0.0058, 0.0066, 0.0096], ["Ga", 0.1742, 0.3392, 0.0005], ["Ga", 0.3438, 0.6663, 0.9994], ["Ga", 0.3281, 0.159, 0.9987], ["Ga", 0.5053, 0.5002, 0.0002], ["Ga", 0.6707, 0.8356, 0.9972], ["Ga", 0.5098, 0.0076, 0.9989], ["Ga", 0.6776, 0.3456, 0.9995], ["Ga", 0.8423, 0.6767, 0.9993], ["Ga", 0.8405, 0.1733, 0.9981], ["N", 0.1773, 0.6673, 0.0152], ["N", 0.3428, 0.0043, 0.0147], ["N", 0.1719, 0.173, 0.0161], ["N", 0.3407, 0.5015, 0.015], ["N", 0.509, 0.8396, 0.0134], ["N", 0.5003, 0.3284, 0.0129], ["N", 0.6729, 0.6713, 0.0133], ["N", 0.8357, 0.0034, 0.0135], ["N", 0.6757, 0.1745, 0.0131], ["N", 0.8431, 0.512, 0.0146], ["N", 0.0119, 0.8408, 0.0147], ["N", 0.0046, 0.3377, 0.0135], ["Ga", 0.168, 0.6657, 0.0577], ["Ga", 0.3354, 0.0013, 0.0574], ["Ga", 0.17, 0.17, 0.059], ["Ga", 0.3346, 0.5008, 0.0575], ["Ga", 0.5009, 0.8342, 0.0566], ["Ga", 0.5001, 0.3325, 0.0565], ["Ga", 0.6672, 0.6674, 0.0567], ["Ga", 0.8304, 0.0002, 0.0578], ["Ga", 0.6676, 0.1678, 0.0566], ["Ga", 0.8348, 0.5013, 0.0573], ["Ga", 0.0011, 0.8317, 0.0585], ["Ga", 0.0003, 0.334, 0.0568], ["N", 0.0, 0.5, 0.0715], ["N", 0.1667, 0.8333, 0.0715], ["N", 0.0, 0.0, 0.0715], ["N", 0.1667, 0.3333, 0.0715], ["N", 0.3333, 0.6667, 0.0715], ["N", 0.3333, 0.1667, 0.0715], ["N", 0.5, 0.5, 0.0715], ["N", 0.6667, 0.8333, 0.0715], ["N", 0.5, 0.0, 0.0715], ["N", 0.6667, 0.3333, 0.0715], ["N", 0.8333, 0.6667, 0.0715], ["N", 0.8333, 0.1667, 0.0715], ["Ga", 0.0, 0.5, 0.1148], ["Ga", 0.1667, 0.8333, 0.1148], ["Ga", 0.0, 0.0, 0.1148], ["Ga", 0.1667, 0.3333, 0.1148], ["Ga", 0.3333, 0.6667, 0.1148], ["Ga", 0.3333, 0.1667, 0.1148], ["Ga", 0.5, 0.5, 0.1148], ["Ga", 0.6667, 0.8333, 0.1148], ["Ga", 0.5, 0.0, 0.1148], ["Ga", 0.6667, 0.3333, 0.1148], ["Ga", 0.8333, 0.6667, 0.1148], ["Ga", 0.8333, 0.1667, 0.1148], ["N", 0.1667, 0.6667, 0.1289], ["N", 0.3333, 1.0, 0.1289], ["N", 0.1667, 0.1667, 0.1289], ["N", 0.3333, 0.5, 0.1289], ["N", 0.5, 0.8333, 0.1289], ["N", 0.5, 0.3333, 0.1289], ["N", 0.6667, 0.6667, 0.1289], ["N", 0.8333, 1.0, 0.1289], ["N", 0.6667, 0.1667, 0.1289], ["N", 0.8333, 0.5, 0.1289], ["N", 0.0, 0.8333, 0.1289], ["N", 1.0, 0.3333, 0.1289], ["Ga", 0.1667, 0.6667, 0.1721], ["Ga", 0.3333, 1.0, 0.1721], ["Ga", 0.1667, 0.1667, 0.1721], ["Ga", 0.3333, 0.5, 0.1721], ["Ga", 0.5, 0.8333, 0.1721], ["Ga", 0.5, 0.3333, 0.1721], ["Ga", 0.6667, 0.6667, 0.1721], ["Ga", 0.8333, 1.0, 0.1721], ["Ga", 0.6667, 0.1667, 0.1721], ["Ga", 0.8333, 0.5, 0.1721], ["Ga", 0.0, 0.8333, 0.1721], ["Ga", 1.0, 0.3333, 0.1721], ["N", 0.0, 0.5, 0.1863], ["N", 0.1667, 0.8333, 0.1863], ["N", 0.0, 0.0, 0.1863], ["N", 0.1667, 0.3333, 0.1863], ["N", 0.3333, 0.6667, 0.1863], ["N", 0.3333, 0.1667, 0.1863], ["N", 0.5, 0.5, 0.1863], ["N", 0.6667, 0.8333, 0.1863], ["N", 0.5, 0.0, 0.1863], ["N", 0.6667, 0.3333, 0.1863], ["N", 0.8333, 0.6667, 0.1863], ["N", 0.8333, 0.1667, 0.1863], ["Ga", 0.0, 0.5, 0.2295], ["Ga", 0.1667, 0.8333, 0.2295], ["Ga", 0.0, 0.0, 0.2295], ["Ga", 0.1667, 0.3333, 0.2295], ["Ga", 0.3333, 0.6667, 0.2295], ["Ga", 0.3333, 0.1667, 0.2295], ["Ga", 0.5, 0.5, 0.2295], ["Ga", 0.6667, 0.8333, 0.2295], ["Ga", 0.5, 0.0, 0.2295], ["Ga", 0.6667, 0.3333, 0.2295], ["Ga", 0.8333, 0.6667, 0.2295], ["Ga", 0.8333, 0.1667, 0.2295], ["N", 0.1667, 0.6667, 0.2436], ["N", 0.3333, 1.0, 0.2436], ["N", 0.1667, 0.1667, 0.2436], ["N", 0.3333, 0.5, 0.2436], ["N", 0.5, 0.8333, 0.2436], ["N", 0.5, 0.3333, 0.2436], ["N", 0.6667, 0.6667, 0.2436], ["N", 0.8333, 1.0, 0.2436], ["N", 0.6667, 0.1667, 0.2436], ["N", 0.8333, 0.5, 0.2436], ["N", 0.0, 0.8333, 0.2436], ["N", 1.0, 0.3333, 0.2436], ["H", 0.3333, 1.0, 0.2662], ["H", 0.1667, 0.1667, 0.2662], ["H", 0.3333, 0.5, 0.2662], ["H", 0.5, 0.8333, 0.2662], ["H", 0.6667, 0.6667, 0.2662], ["H", 0.6667, 0.1667, 0.2662], ["H", 0.8333, 0.5, 0.2662], ["H", 0.0, 0.8333, 0.2662], ["H", 1.0, 0.3333, 0.2662], ["Y", 0.5007, 0.1604, 0.6854], ["Lu", 0.8055, 0.5161, 0.8203], ["O", 0.3721, 0.7861, 0.8904], ["O", 0.5183, 0.0177, 0.9578], ["O", 0.5247, 0.0158, 0.7826], ["O", 0.6547, 0.8314, 0.6599], ["Lu", 0.8844, 0.7898, 0.8769], ["O", 0.1714, 0.1641, 0.7176], ["O", 0.7376, 0.5949, 0.9033], ["O", 0.4731, 0.762, 0.8363], ["Lu", 0.7102, 0.1987, 0.8016], ["O", 0.7926, 0.6694, 0.6608], ["O", 0.6778, 0.3275, 0.663], ["Lu", 0.8822, 0.0307, 0.8111], ["O", 0.8699, 0.3812, 0.909], ["Y", 0.0767, 0.9104, 0.9413], ["O", 0.9825, 0.4868, 0.6626], ["O", 0.4424, 0.5023, 0.9005], ["O", 0.4843, 0.2839, 0.7263], ["Lu", 0.3153, 0.6042, 0.7459], ["Y", 0.1457, 0.9776, 0.692], ["O", 0.0836, 0.2934, 0.897], ["Y", 0.3452, 0.5749, 0.8665], ["Y", 0.3236, 0.315, 0.7501], ["Lu", 0.6324, 0.941, 0.75], ["O", 0.1581, 0.332, 0.6575], ["O", 0.2536, 0.8881, 0.8341], ["Lu", 0.0606, 0.6781, 0.7527], ["O", 0.6986, 0.3368, 0.8547], ["O", 0.1965, 0.83, 0.962], ["O", 0.3201, 0.1476, 0.6611], ["O", 0.2257, 0.8851, 0.7721], ["O", 0.0049, 0.9984, 0.6605], ["Y", 0.1241, 0.1629, 0.8677], ["O", 0.344, 0.4761, 0.7131], ["O", 0.0484, 0.765, 0.9052], ["O", 0.0178, 0.0173, 0.7771], ["O", 0.378, 0.6713, 0.9598], ["Lu", 0.159, 0.9791, 0.8047], ["O", 0.71, 0.0907, 0.8989], ["O", 0.9972, 0.9603, 0.8419], ["O", 0.3508, 0.2576, 0.8567], ["O", 0.6956, 0.8285, 0.8913], ["Lu", 0.4487, 0.3468, 0.815], ["Lu", 0.8314, 0.9966, 0.6778], ["O", 0.87, 0.645, 0.7773], ["Lu", 0.5884, 0.9206, 0.8685], ["O", 0.8625, 0.4913, 0.7234], ["Lu", 0.4203, 0.0823, 0.753], ["Lu", 0.6096, 0.6555, 0.9284], ["O", 0.9462, 0.6752, 0.849], ["O", 0.9011, 0.3845, 0.8164], ["O", 0.6944, 0.6542, 0.7265], ["Y", 0.6478, 0.2093, 0.9299], ["Y", 0.3574, 0.8215, 0.9374], ["O", 0.2552, 0.1179, 0.9603], ["Lu", 0.3042, 0.3145, 0.6808], ["Lu", 0.3525, 0.8199, 0.6878], ["O", 0.6242, 0.5389, 0.8353], ["Lu", 0.0269, 0.3562, 0.9362], ["O", 0.3396, 0.4754, 0.8243], ["Lu", 0.5716, 0.4044, 0.8779], ["Lu", 0.8098, 0.0034, 0.9243], ["O", 0.4645, 0.7508, 0.7741], ["Lu", 0.8603, 0.8206, 0.7515], ["Y", 0.9333, 0.6394, 0.6851], ["O", 0.1472, 0.8075, 0.6635], ["O", 0.4885, 0.7837, 0.7168], ["Y", 0.5659, 0.6522, 0.6895], ["O", 0.3315, 0.9823, 0.7123], ["O", 0.8231, 0.1635, 0.6606], ["O", 0.0237, 0.2265, 0.8354], ["O", 0.3251, 0.6485, 0.6609], ["O", 0.1827, 0.3376, 0.9604], ["O", 0.5119, 0.4907, 0.96], ["Lu", 0.8788, 0.5562, 0.9326], ["O", 0.3262, 0.1694, 0.7857], ["O", 0.9875, 0.9893, 0.9071], ["Y", 0.5545, 0.6638, 0.8044], ["O", 0.1687, 0.3652, 0.7662], ["O", 0.4968, 0.4832, 0.7745], ["O", 0.7211, 0.3828, 0.9604], ["O", 0.6284, 0.1265, 0.7236], ["Y", 0.8749, 0.2931, 0.8645], ["Y", 0.8149, 0.2967, 0.6963], ["O", 0.6957, 0.8463, 0.9564], ["O", 0.1826, 0.6225, 0.7824], ["O", 0.8301, 0.1368, 0.7754], ["O", 0.4823, 0.4731, 0.6599], ["O", 0.0099, 0.8026, 0.7217], ["O", 0.7288, 0.0748, 0.8372], ["O", 0.4834, 0.988, 0.6598], ["O", 0.1412, 0.5415, 0.8551], ["O", 0.8259, 0.9743, 0.7248], ["O", 0.0268, 0.5247, 0.9594], ["Lu", 0.1464, 0.7309, 0.8656], ["O", 0.6367, 0.341, 0.7905], ["Y", 0.6778, 0.4698, 0.7484], ["Y", 0.349, 0.3235, 0.9348], ["Lu", 0.9978, 0.1752, 0.7445], ["O", 0.0013, 0.3115, 0.7123], ["O", 0.8549, 0.173, 0.9567], ["O", 0.4979, 0.2643, 0.9141], ["Y", 0.1207, 0.4276, 0.8093], ["Lu", 0.1479, 0.4812, 0.6847], ["Lu", 0.351, 0.8214, 0.8013], ["O", 0.1846, 0.6472, 0.7179], ["O", 0.7351, 0.8467, 0.7859], ["O", 0.8802, 0.7244, 0.9597]]}, "structure_after_r2scan": {"lattice_angstrom": [[9.567, 5.524, 0.0], [-9.567, 5.524, 0.0], [0.0, 0.0, 45.266]], "sites_fractional": [["Ga", 0.9916, 0.4943, 0.6204], ["Ga", 0.1582, 0.8253, 0.6217], ["Ga", 0.997, 0.9955, 0.6193], ["Ga", 0.1609, 0.3285, 0.6175], ["Ga", 0.3281, 0.6592, 0.6202], ["Ga", 0.3268, 0.1584, 0.619], ["Ga", 0.4946, 0.4941, 0.6196], ["Ga", 0.6593, 0.828, 0.6192], ["Ga", 0.4937, 0.993, 0.6195], ["Ga", 0.6635, 0.3306, 0.6219], ["Ga", 0.8216, 0.6645, 0.6202], ["Ga", 0.8256, 0.1649, 0.6195], ["N", 0.1606, 0.6608, 0.6067], ["N", 0.3246, 0.9914, 0.6059], ["N", 0.1628, 0.1618, 0.605], ["N", 0.3291, 0.4955, 0.6049], ["N", 0.4931, 0.8272, 0.6055], ["N", 0.4956, 0.3269, 0.6064], ["N", 0.6572, 0.662, 0.6048], ["N", 0.8291, 0.9973, 0.6062], ["N", 0.6589, 0.1629, 0.6057], ["N", 0.8274, 0.4977, 0.6065], ["N", 0.9947, 0.828, 0.606], ["N", 0.9936, 0.3303, 0.6054], ["Ga", 0.166, 0.6662, 0.5632], ["Ga", 0.3319, 0.9984, 0.5628], ["Ga", 0.1664, 0.1659, 0.5622], ["Ga", 0.3336, 0.5002, 0.5623], ["Ga", 0.4991, 0.8325, 0.5626], ["Ga", 0.5001, 0.3327, 0.563], ["Ga", 0.6656, 0.6661, 0.5623], ["Ga", 0.8329, 0.9998, 0.5628], ["Ga", 0.6655, 0.1666, 0.5628], ["Ga", 0.8324, 0.4996, 0.5632], ["Ga", 0.9997, 0.8324, 0.5629], ["Ga", 0.999, 0.3334, 0.5624], ["N", 0.0, 0.5, 0.5483], ["N", 0.1667, 0.8333, 0.5483], ["N", 0.0, 0.0, 0.5483], ["N", 0.1667, 0.3333, 0.5483], ["N", 0.3333, 0.6667, 0.5483], ["N", 0.3333, 0.1667, 0.5483], ["N", 0.5, 0.5, 0.5483], ["N", 0.6667, 0.8333, 0.5483], ["N", 0.5, 0.0, 0.5483], ["N", 0.6667, 0.3333, 0.5483], ["N", 0.8333, 0.6667, 0.5483], ["N", 0.8333, 0.1667, 0.5483], ["Ga", 0.0, 0.5, 0.5051], ["Ga", 0.1667, 0.8333, 0.5051], ["Ga", 0.0, 0.0, 0.5051], ["Ga", 0.1667, 0.3333, 0.5051], ["Ga", 0.3333, 0.6667, 0.5051], ["Ga", 0.3333, 0.1667, 0.5051], ["Ga", 0.5, 0.5, 0.5051], ["Ga", 0.6667, 0.8333, 0.5051], ["Ga", 0.5, 0.0, 0.5051], ["Ga", 0.6667, 0.3333, 0.5051], ["Ga", 0.8333, 0.6667, 0.5051], ["Ga", 0.8333, 0.1667, 0.5051], ["N", 0.1667, 0.6667, 0.491], ["N", 0.3333, 1.0, 0.491], ["N", 0.1667, 0.1667, 0.491], ["N", 0.3333, 0.5, 0.491], ["N", 0.5, 0.8333, 0.491], ["N", 0.5, 0.3333, 0.491], ["N", 0.6667, 0.6667, 0.491], ["N", 0.8333, 1.0, 0.491], ["N", 0.6667, 0.1667, 0.491], ["N", 0.8333, 0.5, 0.491], ["N", 0.0, 0.8333, 0.491], ["N", 1.0, 0.3333, 0.491], ["Ga", 0.1667, 0.6667, 0.4477], ["Ga", 0.3333, 1.0, 0.4477], ["Ga", 0.1667, 0.1667, 0.4477], ["Ga", 0.3333, 0.5, 0.4477], ["Ga", 0.5, 0.8333, 0.4477], ["Ga", 0.5, 0.3333, 0.4477], ["Ga", 0.6667, 0.6667, 0.4477], ["Ga", 0.8333, 1.0, 0.4477], ["Ga", 0.6667, 0.1667, 0.4477], ["Ga", 0.8333, 0.5, 0.4477], ["Ga", 0.0, 0.8333, 0.4477], ["Ga", 1.0, 0.3333, 0.4477], ["N", 0.0, 0.5, 0.4336], ["N", 0.1667, 0.8333, 0.4336], ["N", 0.0, 0.0, 0.4336], ["N", 0.1667, 0.3333, 0.4336], ["N", 0.3333, 0.6667, 0.4336], ["N", 0.3333, 0.1667, 0.4336], ["N", 0.5, 0.5, 0.4336], ["N", 0.6667, 0.8333, 0.4336], ["N", 0.5, 0.0, 0.4336], ["N", 0.6667, 0.3333, 0.4336], ["N", 0.8333, 0.6667, 0.4336], ["N", 0.8333, 0.1667, 0.4336], ["Ga", 0.0, 0.5, 0.3903], ["Ga", 0.1667, 0.8333, 0.3903], ["Ga", 0.0, 0.0, 0.3903], ["Ga", 0.1667, 0.3333, 0.3903], ["Ga", 0.3333, 0.6667, 0.3903], ["Ga", 0.3333, 0.1667, 0.3903], ["Ga", 0.5, 0.5, 0.3903], ["Ga", 0.6667, 0.8333, 0.3903], ["Ga", 0.5, 0.0, 0.3903], ["Ga", 0.6667, 0.3333, 0.3903], ["Ga", 0.8333, 0.6667, 0.3903], ["Ga", 0.8333, 0.1667, 0.3903], ["N", 0.1667, 0.6667, 0.3762], ["N", 0.3333, 1.0, 0.3762], ["N", 0.1667, 0.1667, 0.3762], ["N", 0.3333, 0.5, 0.3762], ["N", 0.5, 0.8333, 0.3762], ["N", 0.5, 0.3333, 0.3762], ["N", 0.6667, 0.6667, 0.3762], ["N", 0.8333, 1.0, 0.3762], ["N", 0.6667, 0.1667, 0.3762], ["N", 0.8333, 0.5, 0.3762], ["N", 0.0, 0.8333, 0.3762], ["N", 1.0, 0.3333, 0.3762], ["H", 0.3333, 1.0, 0.3537], ["H", 0.1667, 0.1667, 0.3537], ["H", 0.3333, 0.5, 0.3537], ["H", 0.5, 0.8333, 0.3537], ["H", 0.6667, 0.6667, 0.3537], ["H", 0.6667, 0.1667, 0.3537], ["H", 0.8333, 0.5, 0.3537], ["H", 0.0, 0.8333, 0.3537], ["H", 1.0, 0.3333, 0.3537], ["Ga", 0.0075, 0.5094, 0.9994], ["Ga", 0.1801, 0.8337, 0.0017], ["Ga", 0.0062, 0.0074, 0.0092], ["Ga", 0.1719, 0.3396, 0.9993], ["Ga", 0.346, 0.6676, 0.9985], ["Ga", 0.3256, 0.1577, 0.999], ["Ga", 0.5058, 0.5013, 0.0005], ["Ga", 0.6723, 0.8384, 0.9962], ["Ga", 0.5078, 0.0077, 0.9994], ["Ga", 0.6759, 0.3456, 1.0], ["Ga", 0.8413, 0.6768, 0.9997], ["Ga", 0.8378, 0.1728, 0.9983], ["N", 0.1781, 0.6675, 0.0146], ["N", 0.3407, 0.0037, 0.0149], ["N", 0.1713, 0.1751, 0.0159], ["N", 0.3393, 0.5015, 0.0144], ["N", 0.5095, 0.8404, 0.0132], ["N", 0.4986, 0.3287, 0.0131], ["N", 0.6724, 0.6732, 0.0132], ["N", 0.836, 0.0044, 0.0134], ["N", 0.6742, 0.1747, 0.0134], ["N", 0.8427, 0.5122, 0.0148], ["N", 0.0122, 0.8414, 0.0148], ["N", 0.0036, 0.338, 0.0132], ["Ga", 0.1684, 0.6657, 0.0573], ["Ga", 0.335, 0.0011, 0.0575], ["Ga", 0.1699, 0.1706, 0.0587], ["Ga", 0.334, 0.5007, 0.0571], ["Ga", 0.5009, 0.8341, 0.0563], ["Ga", 0.4997, 0.3323, 0.0566], ["Ga", 0.6672, 0.6679, 0.0566], ["Ga", 0.8303, 0.0002, 0.0576], ["Ga", 0.6673, 0.1677, 0.0567], ["Ga", 0.8348, 0.5014, 0.0573], ["Ga", 0.0013, 0.8319, 0.0584], ["Ga", 0.0004, 0.3341, 0.0566], ["N", 0.0, 0.5, 0.0715], ["N", 0.1667, 0.8333, 0.0715], ["N", 0.0, 0.0, 0.0715], ["N", 0.1667, 0.3333, 0.0715], ["N", 0.3333, 0.6667, 0.0715], ["N", 0.3333, 0.1667, 0.0715], ["N", 0.5, 0.5, 0.0715], ["N", 0.6667, 0.8333, 0.0715], ["N", 0.5, 0.0, 0.0715], ["N", 0.6667, 0.3333, 0.0715], ["N", 0.8333, 0.6667, 0.0715], ["N", 0.8333, 0.1667, 0.0715], ["Ga", 0.0, 0.5, 0.1148], ["Ga", 0.1667, 0.8333, 0.1148], ["Ga", 0.0, 0.0, 0.1148], ["Ga", 0.1667, 0.3333, 0.1148], ["Ga", 0.3333, 0.6667, 0.1148], ["Ga", 0.3333, 0.1667, 0.1148], ["Ga", 0.5, 0.5, 0.1148], ["Ga", 0.6667, 0.8333, 0.1148], ["Ga", 0.5, 0.0, 0.1148], ["Ga", 0.6667, 0.3333, 0.1148], ["Ga", 0.8333, 0.6667, 0.1148], ["Ga", 0.8333, 0.1667, 0.1148], ["N", 0.1667, 0.6667, 0.1289], ["N", 0.3333, 1.0, 0.1289], ["N", 0.1667, 0.1667, 0.1289], ["N", 0.3333, 0.5, 0.1289], ["N", 0.5, 0.8333, 0.1289], ["N", 0.5, 0.3333, 0.1289], ["N", 0.6667, 0.6667, 0.1289], ["N", 0.8333, 1.0, 0.1289], ["N", 0.6667, 0.1667, 0.1289], ["N", 0.8333, 0.5, 0.1289], ["N", 0.0, 0.8333, 0.1289], ["N", 1.0, 0.3333, 0.1289], ["Ga", 0.1667, 0.6667, 0.1721], ["Ga", 0.3333, 1.0, 0.1721], ["Ga", 0.1667, 0.1667, 0.1721], ["Ga", 0.3333, 0.5, 0.1721], ["Ga", 0.5, 0.8333, 0.1721], ["Ga", 0.5, 0.3333, 0.1721], ["Ga", 0.6667, 0.6667, 0.1721], ["Ga", 0.8333, 1.0, 0.1721], ["Ga", 0.6667, 0.1667, 0.1721], ["Ga", 0.8333, 0.5, 0.1721], ["Ga", 0.0, 0.8333, 0.1721], ["Ga", 1.0, 0.3333, 0.1721], ["N", 0.0, 0.5, 0.1863], ["N", 0.1667, 0.8333, 0.1863], ["N", 0.0, 0.0, 0.1863], ["N", 0.1667, 0.3333, 0.1863], ["N", 0.3333, 0.6667, 0.1863], ["N", 0.3333, 0.1667, 0.1863], ["N", 0.5, 0.5, 0.1863], ["N", 0.6667, 0.8333, 0.1863], ["N", 0.5, 0.0, 0.1863], ["N", 0.6667, 0.3333, 0.1863], ["N", 0.8333, 0.6667, 0.1863], ["N", 0.8333, 0.1667, 0.1863], ["Ga", 0.0, 0.5, 0.2295], ["Ga", 0.1667, 0.8333, 0.2295], ["Ga", 0.0, 0.0, 0.2295], ["Ga", 0.1667, 0.3333, 0.2295], ["Ga", 0.3333, 0.6667, 0.2295], ["Ga", 0.3333, 0.1667, 0.2295], ["Ga", 0.5, 0.5, 0.2295], ["Ga", 0.6667, 0.8333, 0.2295], ["Ga", 0.5, 0.0, 0.2295], ["Ga", 0.6667, 0.3333, 0.2295], ["Ga", 0.8333, 0.6667, 0.2295], ["Ga", 0.8333, 0.1667, 0.2295], ["N", 0.1667, 0.6667, 0.2436], ["N", 0.3333, 1.0, 0.2436], ["N", 0.1667, 0.1667, 0.2436], ["N", 0.3333, 0.5, 0.2436], ["N", 0.5, 0.8333, 0.2436], ["N", 0.5, 0.3333, 0.2436], ["N", 0.6667, 0.6667, 0.2436], ["N", 0.8333, 1.0, 0.2436], ["N", 0.6667, 0.1667, 0.2436], ["N", 0.8333, 0.5, 0.2436], ["N", 0.0, 0.8333, 0.2436], ["N", 1.0, 0.3333, 0.2436], ["H", 0.3333, 1.0, 0.2662], ["H", 0.1667, 0.1667, 0.2662], ["H", 0.3333, 0.5, 0.2662], ["H", 0.5, 0.8333, 0.2662], ["H", 0.6667, 0.6667, 0.2662], ["H", 0.6667, 0.1667, 0.2662], ["H", 0.8333, 0.5, 0.2662], ["H", 0.0, 0.8333, 0.2662], ["H", 1.0, 0.3333, 0.2662], ["Y", 0.4928, 0.1499, 0.6857], ["Lu", 0.7899, 0.5111, 0.8204], ["O", 0.3565, 0.7783, 0.89], ["O", 0.5095, 0.0184, 0.9586], ["O", 0.5092, 0.012, 0.7827], ["O", 0.6574, 0.8324, 0.6601], ["Lu", 0.8711, 0.7814, 0.8776], ["O", 0.1586, 0.1591, 0.7182], ["O", 0.7205, 0.592, 0.9042], ["O", 0.4578, 0.7578, 0.8356], ["Lu", 0.6926, 0.1938, 0.8027], ["O", 0.7955, 0.6654, 0.6597], ["O", 0.6661, 0.3204, 0.6628], ["Lu", 0.8662, 0.0248, 0.8116], ["O", 0.8538, 0.3788, 0.9089], ["Y", 0.0698, 0.9034, 0.9415], ["O", 0.978, 0.4829, 0.6624], ["O", 0.422, 0.4963, 0.9016], ["O", 0.4648, 0.2796, 0.7252], ["Lu", 0.2978, 0.5973, 0.7468], ["Y", 0.1348, 0.9757, 0.6927], ["O", 0.9901, 0.2226, 0.8983], ["Y", 0.339, 0.5721, 0.8656], ["Y", 0.3064, 0.3097, 0.7512], ["Lu", 0.6181, 0.9375, 0.7504], ["O", 0.1619, 0.3263, 0.6579], ["O", 0.2337, 0.8756, 0.8346], ["Lu", 0.0439, 0.6713, 0.7533], ["O", 0.6742, 0.3261, 0.8534], ["O", 0.1953, 0.8281, 0.9616], ["O", 0.3145, 0.1433, 0.6611], ["O", 0.2106, 0.881, 0.7721], ["O", 0.9969, 0.9948, 0.6603], ["Y", 0.1011, 0.1489, 0.8685], ["O", 0.3299, 0.4729, 0.7136], ["O", 0.0343, 0.7521, 0.9057], ["O", 0.0033, 0.0121, 0.7773], ["O", 0.3875, 0.6764, 0.9587], ["Lu", 0.1429, 0.9723, 0.8052], ["O", 0.6822, 0.0812, 0.8994], ["O", 0.9828, 0.9542, 0.8418], ["O", 0.3317, 0.2579, 0.8582], ["O", 0.6849, 0.828, 0.8905], ["Lu", 0.4331, 0.3422, 0.816], ["Lu", 0.8294, 0.0019, 0.6788], ["O", 0.8535, 0.6384, 0.7772], ["Lu", 0.5717, 0.9144, 0.8687], ["O", 0.8497, 0.4865, 0.7235], ["Lu", 0.4038, 0.0787, 0.7536], ["Lu", 0.5923, 0.6595, 0.9288], ["O", 0.9319, 0.6666, 0.8494], ["O", 0.8862, 0.3801, 0.8175], ["O", 0.6785, 0.6491, 0.7266], ["Y", 0.6384, 0.2065, 0.9311], ["Y", 0.3572, 0.8239, 0.9371], ["O", 0.2485, 0.1147, 0.9609], ["Lu", 0.3117, 0.3146, 0.6823], ["Lu", 0.3336, 0.8115, 0.6881], ["O", 0.6092, 0.5357, 0.836], ["Lu", 0.0103, 0.3503, 0.936], ["O", 0.3256, 0.472, 0.8231], ["Lu", 0.5605, 0.4017, 0.8785], ["Lu", 0.8129, 0.0151, 0.9212], ["O", 0.4502, 0.7469, 0.774], ["Lu", 0.845, 0.8143, 0.7516], ["Y", 0.9303, 0.6363, 0.6853], ["O", 0.1406, 0.8063, 0.6634], ["O", 0.4737, 0.7821, 0.7169], ["Y", 0.5512, 0.6563, 0.6904], ["O", 0.3203, 0.9775, 0.7126], ["O", 0.8132, 0.1617, 0.66], ["O", 0.0123, 0.2206, 0.8355], ["O", 0.318, 0.6436, 0.6611], ["O", 0.1736, 0.336, 0.9587], ["O", 0.5113, 0.4928, 0.9603], ["Lu", 0.8654, 0.5534, 0.9327], ["O", 0.3105, 0.1643, 0.7867], ["O", 0.9808, 0.974, 0.9062], ["Y", 0.5412, 0.6595, 0.8039], ["O", 0.1515, 0.3629, 0.7659], ["O", 0.4822, 0.4773, 0.7747], ["O", 0.7113, 0.3823, 0.9609], ["O", 0.6188, 0.1244, 0.7236], ["Y", 0.8547, 0.2806, 0.8655], ["Y", 0.8044, 0.2952, 0.6966], ["O", 0.7004, 0.8545, 0.9555], ["O", 0.1664, 0.6176, 0.7831], ["O", 0.816, 0.1342, 0.7762], ["O", 0.4797, 0.4793, 0.6601], ["O", 0.998, 0.7991, 0.722], ["O", 0.7146, 0.0686, 0.8376], ["O", 0.4704, 0.9773, 0.6597], ["O", 0.1273, 0.5249, 0.8582], ["O", 0.8113, 0.9681, 0.7256], ["O", 0.017, 0.5218, 0.959], ["Lu", 0.1316, 0.7184, 0.8668], ["O", 0.6203, 0.3357, 0.79], ["Y", 0.6614, 0.4634, 0.7481], ["Y", 0.35, 0.3217, 0.9365], ["Lu", 0.9825, 0.1682, 0.7454], ["O", 0.9847, 0.2936, 0.7107], ["O", 0.8433, 0.1732, 0.9569], ["O", 0.4891, 0.2606, 0.9144], ["Y", 0.1036, 0.4208, 0.8101], ["Lu", 0.1392, 0.4688, 0.6851], ["Lu", 0.3363, 0.8166, 0.8016], ["O", 0.166, 0.6369, 0.7177], ["O", 0.7202, 0.8432, 0.7857], ["O", 0.8793, 0.7239, 0.9604]]}, "definitions": "The barrier for holes is the channel's valence edge less the insulator's, and that for electrons is the insulator's conduction edge less the channel's. By our own rule, the glass's valence edge passes over one filled level for every 20 anions, which in oxides usually puts it 0.2 to 0.7 eV under the highest, and with nitrogen can put it further. Its conduction edge passes over up to as many empty levels that are spread over fewer than ten atoms.", "notes_on_the_results": {"caveats": ["Half or more of this design's stacks partly crystallised, so its mean barriers aren't those of a wholly amorphous insulator."]}, "run_times": ["r²SCAN and HSE06 on the channel's crystal (4 atoms): 11 s on 16 vCPUs (Intel Xeon).", "melt, quench and vibrations of the glass with PET-MAD, 6 runs (100 atoms): 1,246 to 2,812 s each on 4 vCPUs (AMD EPYC).", "r²SCAN relaxation of the glass in the DFT code, 6 runs (100 atoms): 221 to 1,727 s each on 16 vCPUs (AMD EPYC, Intel Xeon).", "levels of the glass in the DFT code, once with HSE06 and twice with dielectric-dependent PBE0, 6 runs (100 atoms): 574 to 1,264 s each on 16 vCPUs (Intel Xeon).", "melt and quench of the insulator on the channel with PET-MAD, 10 runs (277 atoms): 1,015 to 1,578 s each on 16 vCPUs (AMD EPYC).", "r²SCAN relaxation of the stack in the DFT code, 10 runs (367 atoms): 372 to 1,141 s each on 16 vCPUs (Intel Xeon)."]}